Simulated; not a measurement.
{"formula": "MoPt2GeSi2", "space_group": "Pmc2_1", "property": "band gap", "method": {"name": "HSE06, without phonons or spin–orbit coupling", "program": "dft", "known_error": "In our tests HSE06 closed several narrow gaps, of up to 0.3 eV, and an optical one of 0.75 eV. A zero can also be false where the real crystal has a lower symmetry."}, "values": {"band_gap_eV": 0.0, "band_gap_with_spin_orbit_eV": null}, "structure": {"cell": {"a": 3.511, "b": 9.318, "c": 5.556}, "sites": [["Mo", "2a", 0, 0.1015, 0], ["Pt", "2a", 0, 0.2124, 0.4893], ["Pt", "2b", 0.5, 0.4696, 0.5008], ["Ge", "2b", 0.5, 0.2754, 0.8176], ["Si", "2a", 0, 0.377, 0.1635], ["Si", "2b", 0.5, 0.0648, 0.3256]], "relaxed_in": "r²SCAN", "starting_structure": "a calculated one from the Open Quantum Materials Database"}, "ground_state": {"method": "r²SCAN", "program": "dft", "energy_above_hull_meV_per_atom": 5, "band_gap_eV": 0.0, "band_gap_with_spin_orbit_eV": 0.0, "magnetic_order": "none"}, "notes_on_the_results": {"notes": ["HSE06 with spin–orbit coupling wasn't run, since so plain a metal would have no gap with it either."]}, "run_times": {"this_property": ["HSE06 single point with band energies (12 atoms, 96 k-points, bands at 9 k-points): 38 s on 16 vCPUs (AMD EPYC)."]}}